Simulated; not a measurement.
{"material": "amorphous Ge₄₄Zr₃₁Nb₁₈Si₇ oxide", "nominal_atomic_percent": {"Ge": 14.24, "Nb": 5.83, "O": 67.64, "Si": 2.27, "Zr": 10.03}, "how_its_cells_were_made": "The learned potential PET-MAD-S 1.6 cooled 6 melts of about 100 atoms (starting temperature 3500 to 4200 K) at 76 to 92 K/ps, with its pressure corrected to DFT's, to 45% of their starting temperature, and then to 300 K in a few ps. VASP, in r²SCAN+rVV10 without spin, then relaxed each glass's atoms and volume at 0 K. Springs kept the hot anions from pairing. So fast a quench leaves more disorder than a real glass has, and the composition may really crystallise or unmix.", "cells": 6, "density": {"method": "The volume that VASP's r²SCAN+rVV10 gave after the learned potential's quench.", "known_error": "It was 4% from the measured density (root mean square) in 45 oxide glasses and dense films.", "g_per_cm3": 4.38}, "thermal_conductivity": {"method": "Calculated by the harmonic theory of Allen and Feldman, in r²SCAN+rVV10 without spin, by our plane-wave PAW DFT code. That relaxed each cell's atoms again at its volume, to 0.003 eV/Å, and found its force constants by perturbation theory, at 500 eV and Γ. They were interpolated to 4×4×4 wavevectors, with the long-ranged forces of the Born charges. A mode's diffusivity sums its couplings to the others by the heat flux, and we gave that sum's delta function a Gaussian's standard deviation of 1.1 to 1.2 meV, which is four spacings of the lower half of the modes. The modes have Bose–Einstein statistics, and the structure is frozen at every temperature. Anharmonicity, the long free paths of sound waves, any electrons' heat and a film's interfaces are left out.", "known_error": "It usually reads low, and it failed its check on films. For about 55 bulk oxide glasses at room temperature, it gave a median 0.8 of the measured value, and 0.65 to 1.1 for eight in ten. About a quarter of those were measured as diffusivities, which we multiplied by our own heat capacities. For 19 oxide and nitride films the median was 0.8 too, but that range was 0.5 to 1.6, and it predicted the changes between one laboratory's films no better than assuming none. In–Zn and In–Ga–Zn oxides read 0.45 to 0.75, and no oxide of Hf or Zr could be checked. Other temperatures are nearly unchecked, and the cold values can be much lower still, as Si₃N₄'s was at 100 K.", "numerical_tests": "In tests on three to fourteen oxide cells each, other k-points, a higher cutoff or HSE06 moved the value at 300 K by under 2%. Twice the atoms moved Al₂O₃'s by 2%, and SiO₂'s by −1 ± 8%. VASP's force constants, with our own sum, agreed within 3% in two cells.", "cautions": ["Some of these results are doubtful; see the notes after them."], "at_300_k_w_per_m_k": 0.744, "its_standard_error_over_the_cells": 0.02, "by_cell_at_300_k_w_per_m_k": {"1": 0.658, "2": 0.72, "3": 0.76, "4": 0.814, "5": 0.771, "6": 0.744}, "thermal_diffusivity_at_300_k_mm2_per_s": 0.346, "by_temperature_w_per_m_k": {"100 K": 0.399, "150 K": 0.536, "200 K": 0.63, "250 K": 0.696, "300 K": 0.744, "400 K": 0.808, "500 K": 0.845, "600 K": 0.868}, "notes_on_the_results": {"cautions": ["In cell 3, some interpolated modes away from Γ are imaginary, and are left out."]}}, "minimum_thermal_conductivity": {"method": "Cahill and Pohl's formula, for comparison, with the speeds of sound from Voigt's averages of VASP's r²SCAN+rVV10 elastic constants. For those a learned potential proposed how the ions follow a strain.", "known_error": "For about 75 oxides and nitrides, the value at 300 K was a median 1.0 times the measured one, and 0.7 to 1.6 for eight in ten. Such cells' Young's moduli average about a fifth under the measured ones, so the speeds are probably a tenth low.", "longitudinal_and_transverse_speeds_km_per_s": [4.87, 2.71], "at_300_k_w_per_m_k": 0.9, "at_high_temperature_w_per_m_k": 1.0}, "thermodynamics": {"method": "Our harmonic sums over the same r²SCAN+rVV10 modes of our DFT code, at constant volume.", "known_error": "They weren't checked against measurements. They leave out anharmonicity, expansion, the glass transition and the configurational entropy.", "heat_capacity_j_per_g_k": {"100 K": 0.201, "150 K": 0.303, "200 K": 0.383, "250 K": 0.444, "300 K": 0.491, "400 K": 0.555, "500 K": 0.593, "600 K": 0.618}, "vibrational_entropy_at_300_k_j_per_k_and_mole_of_atoms": 18.6, "zero_point_energy_mev_per_atom": 76.2}, "vibrations": {"method": "Our sums over the same harmonic r²SCAN+rVV10 modes and Allen–Feldman diffusivities of our DFT code, with the cells pooled. A participation ratio is 1 where all atoms share a mode's energy equally.", "known_error": "They weren't checked against measurements. In four cells of various glasses, VASP's wavenumbers agreed within about 5 cm⁻¹ (root mean square). So small a cell describes the lowest band poorly, and overstates a localised mode's participation ratio.", "columns": ["per cent of the modes", "their mean diffusivity in mm²/s", "per cent of the conductivity at 300 K", "their mean participation ratio at Γ", "per cent of the infrared intensity at Γ, by the Born charges of every cell"], "by_wavenumber_per_cm": {"0 to 100": [8.0, 0.662, 21.1, 0.34, 0.4], "100 to 200": [17.3, 0.437, 29.2, 0.41, 3.4], "200 to 300": [17.8, 0.339, 21.6, 0.43, 10.4], "300 to 400": [13.7, 0.266, 11.8, 0.39, 12.7], "400 to 500": [10.8, 0.197, 5.9, 0.28, 14.1], "500 to 600": [8.8, 0.171, 3.5, 0.2, 13.5], "600 to 700": [5.4, 0.202, 2.1, 0.15, 12.0], "700 to 800": [6.7, 0.237, 2.4, 0.18, 16.5], "800 to 900": [6.4, 0.228, 1.7, 0.17, 9.4], "900 to 1000": [3.9, 0.152, 0.6, 0.09, 4.7], "1000 to 1100": [1.1, 0.095, 0.1, 0.05, 2.6], "1100 to 1200": [0.1, 0.054, 0.0, 0.02, 0.3]}}, "dielectric_response": {"method": "Perturbation theory in r²SCAN+rVV10 by our DFT code, on a shifted 2×2×2 mesh, with the ions' part from the harmonic modes at Γ. One soft mode can dominate that part in a cell, so these are medians over every cell.", "known_error": "These weren't themselves checked against measurements. In 356 oxide cells both constants were a median 2% above those of a method in VASP, whose static constant erred by about 25% against measured oxides. That one was 1.6 to 1.8 times too high for five of nine films with much La or Zr, and only 0.4 to 0.6 of the four highest measured constants, those of Nb₂O₅, SrTa₂O₆, LaLuO₃ and a bismuth borate.", "electronic_dielectric_constant": 3.61, "static_dielectric_constant": 11.9, "mean_born_charges_e": {"Ge": 3.66, "Nb": 5.44, "O": -2.12, "Si": 3.6, "Zr": 5.09}}, "run_times": ["r²SCAN+rVV10 relaxation, perturbation theory with a field and Allen–Feldman sums in our DFT code, 6 runs (99 to 102 atoms): 500 to 567 s each on 16 vCPUs (AMD EPYC)."]}